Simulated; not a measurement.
{"formula": "Pd8AlSb2", "space_group": "Immm", "property": "relaxed structure and formation energy", "method": {"name": "r²SCAN", "program": "dft", "known_error": "On alloys and other crystals with few anions or none in our tests, it missed measured formation enthalpies by 0.05 eV per atom and volumes by 1.5% on average. Its competing phases and elements may have used any of our builds. Put on one zero, their energies agreed within 0.13 meV per atom in nine of ten, but about one magnetic run in fifty ended in another state."}, "notes": ["A learned potential took the relaxation's first steps, and DFT finished it. No distortion of lower symmetry was looked for, except any that an order of spins or orbitals brings, so the crystal may be unstable against one.", "The values with spin–orbit coupling rest on a further run, with no atom moved. All the others leave it out.", "The hull is built from a list of measured and predicted phases of these elements, in the same method. Most of those were relaxed by a learned potential and then loosely by DFT, which in a few left the potential's cell as it was.", "In our tests the cohesive energies of 22 transition metals missed by 0.4 eV per atom on average, and a compound carries its elements' errors in proportion.", "The states at the Fermi level are averaged over about 0.1 eV.", "A label such as Pd1 counts that element's sites, in the structure's order.", "The formation energy is relative to fcc Pd (ferromagnetic in r²SCAN, unlike the real metal; the moments lower that metal by about 10 meV per Pd atom), fcc Al and rhombohedral Sb.", "Our list of phases has no other structure of this formula, so none was compared."], "values": {"formation_energy_eV_per_atom": -0.505, "energy_above_hull_meV_per_atom": 33, "cohesive_energy_eV_per_atom": 4.28, "band_gap_eV": 0.0, "states_at_fermi_level_per_eV_per_atom": 0.31, "unenhanced_sommerfeld_coefficient_mJ_per_K2_per_mol_of_atoms": 0.72, "density_g_per_cm3": 10.36, "volume_Å3_per_atom": 16.34, "magnetic_order": "none", "formation_energy_with_spin_orbit_eV_per_atom": -0.498, "band_gap_with_spin_orbit_eV": 0.0, "states_at_fermi_level_with_spin_orbit_per_eV_per_atom": 0.31, "dimensions_of_bonding": 3, "is_polar": false, "nearest_neighbours_Å": {"Pd–Al": 2.58, "Pd–Sb": 2.64}, "neighbours": {"Pd1": "2 Sb at 2.64 Å, 7 Pd (2 at 2.74, 4 at 2.80 and 1 at 2.98 Å) and 2 Al at 3.03 Å", "Pd2": "2 Al at 2.58 Å, 8 Pd (2 at 2.74, 4 at 2.85 and 2 at 3.00 Å) and 2 Sb at 2.97 Å", "Pd3": "3 Sb (1 at 2.69 and 2 at 2.71 Å), 1 Al at 2.74 Å and 7 Pd at 2.80 to 3.00 Å", "Al": "12 Pd (4 at 2.58, 4 at 2.74 and 4 at 3.03 Å) [distorted cuboctahedron]", "Sb": "10 Pd at 2.64 to 2.97 Å"}, "shortest_distances_of_other_pairs_Å": {"Al–Sb": 3.74}, "lowest_mixture_of_other_formulas": [{"formula": "Pd20Sb7", "space_group": "R-3", "share_of_atoms": 0.701, "formation_energy_eV_per_atom": -0.439, "structure_is_from": "the Materials Project"}, {"formula": "Pd5Al2", "space_group": "Pnma", "share_of_atoms": 0.182, "formation_energy_eV_per_atom": -0.731, "structure_is_by_analogy": true}, {"formula": "Pd2Al", "space_group": "Pnma", "share_of_atoms": 0.117, "formation_energy_eV_per_atom": -0.828, "structure_is_from": "the Materials Project"}], "energy_above_that_mixture_meV_per_atom": 33}, "structure": {"cell": {"a": 4.076, "b": 7.46, "c": 11.824}, "sites": [["Pd", "4g", 0, 0.3, 0], ["Pd", "4i", 0, 0, 0.1337], ["Pd", "8l", 0, 0.2363, 0.3387], ["Al", "2b", 0, 0.5, 0.5], ["Sb", "4j", 0.5, 0, 0.3161]], "relaxed_in": "r²SCAN", "before_relaxation": {"source": "a calculated one from the Alexandria database", "space_group": "Immm", "cell": {"a": 4.094, "b": 7.535, "c": 11.954}, "sites": [["Pd", "4g", 0, 0.2998, 0], ["Pd", "4i", 0, 0, 0.1341], ["Pd", "8l", 0, 0.2362, 0.3383], ["Al", "2b", 0, 0.5, 0.5], ["Sb", "4j", 0.5, 0, 0.3167]]}}, "notes_on_the_results": {"notes": ["No lower state came from starting with parallel spins."]}, "run_times": {"relaxation_and_ground_state": ["The learned potential PET-MAD, first guess at the structure, which DFT may not use (11 atoms): 14 s on 4 vCPUs (AMD EPYC).", "r²SCAN single point, 5 runs (11 atoms): from 13 s (48 k-points, spin-polarised) to 38 s (540 k-points) on 4 vCPUs (AMD EPYC), summing to 1.9 min.", "r²SCAN relaxation, 2 runs (11 atoms): 12 s (189 k-points, 7 steps) and 16 s (540 k-points, 4 steps) on 16 vCPUs (AMD EPYC).", "r²SCAN single point with band energies (11 atoms, 288 k-points, bands at 192 k-points): 25 s on 16 vCPUs (AMD EPYC).", "r²SCAN single point with density of states (11 atoms, 128 k-points, 1,024-point k-mesh for the density of states): 12 s on 16 vCPUs (AMD EPYC).", "r²SCAN+SOC single point with density of states (11 atoms, 128 k-points, 1,024-point k-mesh for the density of states): 41 s on 16 vCPUs (AMD EPYC).", "Together these used 37 vCPU-minutes."]}}